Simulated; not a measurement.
{"formula": "Cu2Co3Mn3O16", "space_group": "Cm", "property": "refractive index and optical absorption", "method": {"name": "r²SCAN+U by independent particles, moved to HSE06's gap, without excitons, local fields, phonons or spin–orbit coupling", "program": "dft", "known_error": "We have no test on magnets, and in our tests on 54 other crystals with direct gaps over 1.2 eV, it missed the refractive index measured below the gap by 3% on average."}, "notes": ["HSE06 can hold up moments and open a false gap in a compound that is really a metal, as many with one d electron or a mixed valence are.", "The onsets share the error of HSE06's gap. In our tests on 44 magnetic insulators of 3d metals, HSE06 missed the measured gap, mostly an edge of absorption, by 0.7 eV on average, and was usually too wide.", "Coordinates of k are in the reciprocal axes of the conventional cell.", "The remaining notes are on the crystal's structure and ground state.", "r²SCAN binds monovalent Cu in oxides too weakly against divalent Cu and the metal, by about 0.1 eV for each Cu atom in our test against measurement. So it makes Cu₂O unstable against CuO and Cu, though the real one is stable.", "r²SCAN+U can choose the wrong magnetic order, or give one to a crystal that really has none."], "caution": "Some of these results are doubtful; see the notes after them.", "structure": {"cell": {"a": 9.736, "b": 5.607, "c": 8.76, "beta": 92.89}, "sites": [["Cu", "2a", 0, 0, 0], ["Cu", "2a", 0.3319, 0, 0.4982], ["Co", "2a", 0.4986, 0, 0.7783], ["Co", "4b", 0.0873, 0.2509, 0.2767], ["Mn", "2a", 0.8401, 0, 0.2716], ["Mn", "4b", 0.2472, 0.2471, 0.7733], ["O", "2a", 0.0075, 0, 0.3846], ["O", "2a", 0.1441, 0, 0.1494], ["O", "2a", 0.1754, 0, 0.6494], ["O", "2a", 0.3346, 0, 0.8851], ["O", "2a", 0.5138, 0, 0.3756], ["O", "2a", 0.6595, 0, 0.6659], ["O", "2a", 0.6671, 0, 0.166], ["O", "2a", 0.8347, 0, 0.8814], ["O", "4b", 0.0841, 0.258, 0.8803], ["O", "4b", 0.2543, 0.2505, 0.3797], ["O", "4b", 0.4022, 0.2159, 0.6462], ["O", "4b", 0.4281, 0.2744, 0.1486]], "relaxed_in": "r²SCAN+U (U = 2.3 eV on Co and 1.7 eV on Mn)", "starting_structure": "a calculated one from the Materials Project"}, "values": {"refractive_index_at_long_wavelengths": 3.34, "electronic_permittivity": 11.2, "refractive_index_at_589_nm": 3.38, "refractive_index_at_589_nm_by_polarisation": {"at 25° from c": 3.43, "at 47° from b": 3.4, "at 39° from a": 3.41}, "birefringence_at_long_wavelengths": 0.363, "birefringence_at_589_nm": 0.026, "abbe_number": null, "onset_of_direct_absorption_at_1_per_μm_eV": 1.45, "onset_above_band_gap_eV": 0.02, "onset_of_direct_absorption_at_10_per_μm_eV": 1.6, "direct_absorption_at_589_nm_per_μm": 43, "efficiency_of_an_ideal_solar_cell_0.5_μm_thick_by_direct_absorption_percent": 32.0}, "ground_state": {"method": "r²SCAN+U", "program": "dft", "energy_above_hull_meV_per_atom": 175, "magnetic_order": "ferrimagnetic", "kind_of_order_is_decided_in_this_method": false}, "notes_on_the_results": {"notes": ["Every transition is moved up by 0.90 eV, which makes the least direct gap 1.45 eV, as in HSE06. That is also its band gap, to within 0.02 eV.", "The transition across r²SCAN+U's least direct gap, at a point near k = (0.56, 0.46, 0.35), is weak: its Kane energy 2|p|²/m is 0.02 eV, as a mean over polarisations. The first transition at that point whose mean Kane energy is 1 eV or more lies 2.46 eV higher.", "The polarisations' onsets lie close together: their spread, from where one reaches 1 per μm to where all do, is 0.05 eV.", "Up to 8 eV, the mean ε₂, smoothed by 0.1 eV, has peaks of 14 at 2.0 eV and 9.7 at 4.4 eV.", "Light of 589 nm lies above the direct gap, so the index there is the real part of a complex one, which we haven't tested and which can change fast with the wavelength. The mean index doesn't rise from 656 nm to 486, where it is 4.07 and 2.72, so it has no Abbe number.", "Sunlight (AM1.5G) offers 31.5 mA/cm² above the band gap of 1.43 eV, of which a film 500 nm thick on a mirror, with no reflection at its front, absorbs 30.6. With only the radiative loss of a perfect absorber with that gap, a film's efficiency would be 32.0%. That is as uncertain as the absorption near the edge.", "The shift exceeds the gap that it corrects, so the strength of the absorption near the edge is uncertain. Where that absorption is strong, the index is uncertain too, even at long wavelengths. In a magnet one shift for all transitions is crude, and those within an ion's own shell, which colour many such crystals, are missing. Its magnetic order, with its orbitals, has less symmetry than the given structure, and so adds to any difference between polarisations. Domains, or warmth, would average that part out.", "The remaining notes are on the crystal's structure and ground state.", "One compound that might be among its lowest competing phases, Cu₅Co₁₉O₃₂ (structure by analogy, space group R3m, with 56 atoms in its primitive cell), went uncalculated, so the energy above the hull may be too low.", "The magnetic order is undecided, since the lowest states are too close to rank with confidence.", "The gap depends on the order: in r²SCAN+U and on the same k-points, another state, with opposed spins and no net moment, has a gap that is 0.15 eV narrower.", "In its magnetic order, a distortion strains the crystal by up to 1.2% and shifts atoms by up to 0.08 Å, which is averaged out in the structure that is given.", "The crystal has moments on Cu, which has no U, and in our tests on such compounds the gap in r²SCAN+U was typically a third of HSE06's."]}, "run_times": {"this_property": ["HSE06 single point with band energies (24 atoms, 32 k-points, bands at 9 k-points, spin-polarised): 2.5 min on 16 vCPUs (AMD EPYC).", "r²SCAN+U single point with independent-particle optics (24 atoms, 192 k-points, 207 bands, k·p interpolation between the k-points, spin-polarised): 8.1 min on 16 vCPUs (AMD EPYC).", "r²SCAN+U single point with independent-particle optics (24 atoms, 192 k-points, 1 k-point for the optics, 60 empty bands, spin-polarised): 5.7 min on 16 vCPUs (AMD EPYC).", "Together these used 4.4 vCPU-hours."]}}